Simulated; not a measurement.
{"formula": "MgZnSe2", "space_group": "Pmn2_1", "property": "point defect", "of": {"defect": "Mg vacancy"}, "method": {"name": "HSE06 supercell at one k-point, with the atoms held where r²SCAN+rVV10 left them after a search in PBEsol, and corrected for its size", "program": "VASP 6.6.1, with our DFT code for the band gap and the permittivities, and pydefect 0.10.1 for the correction", "known_error": "This sort of defect wasn't checked systematically, but donors' levels deeper than 0.1 eV were 0.3 eV from measured ones on average, and anion vacancies' 0.5 eV; it binds localised holes less deeply than our study in r²SCAN, by up to 2 eV in the widest gaps."}, "notes": ["Charges from +4 to −2 were calculated, in a supercell of 48 atoms whose images lie 9.8 Å apart. There, at one mean-value k-point, away from Γ, VASP relaxed 50 defect structures with PBEsol, and then, with r²SCAN+rVV10, the best at each charge that the defect held. A relaxation stops, often at its first step in the second functional, once it is predicted to gain under 4 meV more in the first or 8 meV in the second, and that gain is counted. One that runs out of steps may have up to 50 meV left. The size correction (after Kumagai and Oba) uses a static permittivity of 7.6 to 8.2 by axis.", "VASP then ran HSE06 on six of the defect's structures and on the perfect cell, with the atoms held. Those are the states that were stable in r²SCAN or might become so, and the hybrid hasn't tested any other charge. The valence-band top is the perfect cell's highest level, moved by r²SCAN's step from its k-point to the true top, and the gap of 3.0 eV is HSE06's by our DFT code.", "The remaining notes are on the crystal's structure and ground state.", "The gap in r²SCAN+rVV10 is typically 20 to 30% too narrow, by our tests."], "caution": "Some of these results are doubtful; see the notes after them.", "values": {"host_band_gap_eV": 3.01, "stable_charges": [2, 0, -1, -2], "further_charges_may_be_stable": true, "transition_levels": [{"charges": "+2/0", "above_valence_band_eV": 0.74, "below_conduction_band_eV": 2.27}, {"charges": "0/-1", "above_valence_band_eV": 1.11, "below_conduction_band_eV": 1.9}, {"charges": "-1/-2", "above_valence_band_eV": 1.18, "below_conduction_band_eV": 1.83}]}, "structure": {"cell": {"a": 4.079, "b": 7.131, "c": 6.657}, "sites": [["Mg", "2a", 0, 0.0864, 0], ["Zn", "2a", 0, 0.4209, 0.499], ["Se", "2a", 0, 0.0958, 0.6168], ["Se", "2a", 0, 0.4262, 0.129]], "relaxed_in": "r²SCAN+rVV10", "starting_structure": "a calculated one from the Alexandria database"}, "ground_state": {"method": "r²SCAN+rVV10", "program": "our DFT code", "energy_above_hull_meV_per_atom": 27, "magnetic_order": "none"}, "notes_on_the_results": {"notes": ["As the Fermi level rises through the gap, the defect's charge goes from +2 to 0, then −1, then −2. (+2/0) lies 0.74 eV above the valence-band top and 2.27 eV below the conduction-band bottom. It takes more than one electron at once, and there the charge +1 lies at most 0.74 eV higher (which is what a free hole adds to the charge of 0), so the size of any negative U isn't known. (0/−1) lies 1.11 eV above the valence-band top and 1.90 eV below the conduction-band bottom. (−1/−2) lies 1.18 eV above the valence-band top and 1.83 eV below the conduction-band bottom.", "Counting from the valence-band top, the study from r²SCAN+rVV10's energies, in the same gap, has (+2/−1) unsettled at 0.60 eV; (−1/−2) at 1.56 eV. That study's energy at a charge of −1 isn't plain r²SCAN's, whose self-interaction tends to spread a carrier. The trapped hole's energy is taken from its orbital, as calculated in the same structure without that carrier.", "At a charge of −2, its 4 nearest Se (at first 2.54 to 2.57 Å away) move about 0.15 Å inwards. At a charge of −1, with one unpaired electron and 70% of the atoms' spin on one Se, its 4 nearest Se (at first 2.54 to 2.57 Å away) move by up to 0.1 Å outwards and 0.2 Å inwards. At a charge of 0, one Se atom nearby moves 1.0 Å towards the site, and then has 1 Se at 2.43 Å and 2 Mg at 2.59 to 2.62 Å, while one other Se atom moves 0.8 Å towards the site. At a charge of +2, one Se atom nearby moves 3.2 Å, into the empty site, and then has 3 Se at 2.55 to 2.59 Å.", "With self-interaction taken out, the study in r²SCAN traps a hole 1.56 eV from the valence-band top, at a charge of −1. Methods can differ by half an eV or more on such a carrier, even on one structure.", "At a charge of +2 and 0 at least one starting structure didn't settle, or rearranged the whole cell, and is left out. At a charge of 0 or above, the vacancy's holes can bond the anions around it in many ways. So further starting structures brought those anions together, or moved one towards the empty site. The most promising new structures, if any, were also relaxed in r²SCAN+rVV10, and count where it finds them clearly lower. A still lower one isn't ruled out.", "At a charge of +2 it has in effect become Se on Mg's site beside a vacancy of Se. No barrier to that change was calculated, so a plain vacancy may persist, with other levels. Only the nearest neighbours are listed, so longer bonds may be left out.", "The charge −1 is stable by only 0.03 eV, which is within this method's error, so it may not be stable at all. HSE06 often makes so wide a gap too narrow, by a few tenths of an eV or, in the widest, by over 2 eV, so levels may lie further from one edge or both than is given, and one just inside the true gap may be missed.", "Another form of this crystal is 3 meV per atom lower, so this one may be unstable to a distortion that this supercell can't hold."]}, "run_times": {"this_property": ["Our DFT code, r²SCAN single point, 2 runs (8 atoms): 9 s (54 k-points) and 15 s (192 k-points) on 4 vCPUs (AMD EPYC).", "Our DFT code, r²SCAN single point with band energies, 3 runs (8 atoms): from 8 s (54 k-points, bands at 4 k-points) to 15 s (108 k-points, bands at 4 k-points) on 4 vCPUs (AMD EPYC), summing to 37 s.", "Our DFT code, HSE06 single point (8 atoms, 54 k-points): 28 s on 16 vCPUs (AMD EPYC).", "Our DFT code, r²SCAN DFPT Γ-point phonons, permittivity and Born charges with their ground state (8 atoms, 90 k-points, further k-points of its own for the field's response): 63 s on 16 vCPUs (AMD EPYC).", "pydefect, finite-size charge corrections, 58 runs: 1 to 4 s each on 4 vCPUs, summing to 2.0 min.", "Its runs, timed or not, include those on the perfect crystal, and the semilocal search for the defect's structures."]}}